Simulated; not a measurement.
{"formula": "Ca2Ag2Ge", "space_group": "C2/m", "property": "electric field gradients and quadrupole couplings", "method": {"name": "r²SCAN", "program": "dft", "known_error": "In our tests on 74 crystals, 83 quadrupole couplings of various elements lay typically 10% from the measured ones, and within 25% four times in five, though small ones can be far off."}, "notes": ["The gradients are for atoms at rest. Vzz is the tensor's principal value of largest size. A coupling is the size of eQVzz/h, for the isotope's tabulated quadrupole moment Q (Stone, IAEA, INDC(NDS)-0833, 2021). A site's number counts its element's sites in the structure's order."], "caution": "Some of these results are doubtful; see the notes after them.", "structure": {"cell": {"a": 10.741, "b": 4.434, "c": 11.195, "beta": 115.4}, "sites": [["Ca", "4i", 0.0165, 0, 0.3422], ["Ca", "4i", 0.1974, 0, 0.1169], ["Ag", "4i", 0.3486, 0, 0.4446], ["Ag", "4i", 0.4868, 0, 0.1163], ["Ge", "4i", 0.2764, 0, 0.6645]], "relaxed_in": "r²SCAN", "starting_structure": "a calculated one from the Alexandria database"}, "values": {"sites": {"Ca1": {"Vzz_1e21_V_per_m2": 1.48, "asymmetry": 0.46, "Vzz_axis": "at 78° to its shortest bond (to Ge)", "isotope": "43Ca", "quadrupole_coupling_size_MHz": 1.46, "highest_NQR_line_MHz": 0.307}, "Ca2": {"Vzz_1e21_V_per_m2": 0.81, "asymmetry": 0.14, "Vzz_axis": "towards a neighbouring Ag", "isotope": "43Ca", "quadrupole_coupling_size_MHz": 0.794, "highest_NQR_line_MHz": 0.17}, "Ag1": {"Vzz_1e21_V_per_m2": -5.66, "asymmetry": 0.57}, "Ag2": {"Vzz_1e21_V_per_m2": -9.9, "asymmetry": 0.43}, "Ge": {"Vzz_1e21_V_per_m2": 4.07, "asymmetry": 1.0, "isotope": "73Ge", "quadrupole_coupling_size_MHz": 19.3, "highest_NQR_line_MHz": 2.94}}}, "ground_state": {"method": "r²SCAN", "program": "dft", "energy_above_hull_meV_per_atom": 96, "magnetic_order": "none"}, "notes_on_the_results": {"notes": ["At Ag1, Ag2 and Ge, a coarser mesh of k-points may change the gradient by up to a quarter, or by 0.04 × 10²¹ V/m² where it is small.", "Where the asymmetry is near 1, Vzz's sign and axis say little."]}, "run_times": {"this_property": ["r²SCAN single point with electric field gradients, 2 runs (10 atoms): 28 s (960 k-points) and 76 s (1,920 k-points) on 16 vCPUs (Intel Xeon)."]}}